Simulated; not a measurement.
{"formula": "BiPS4", "space_group": "Ibca", "property": "point defect", "of": {"defect": "Zr on Bi's site", "site": ["Bi", "8e", 0, 0.25, 0.1059]}, "method": {"name": "r²SCAN+rVV10 supercell at one k-point, searched from several starting structures in PBEsol, corrected for its size, and set against HSE06's band edges", "program": "VASP 6.6.1, with our DFT code for the band edges and the permittivity, and pydefect 0.10.1 for the correction", "known_error": "Twenty donors' levels were 0.15 eV from measured ones on average, but the seven deeper than 0.1 eV were 0.4 off and the worst 1.4; formation energies were 0.5 eV off for Schottky and Frenkel pairs, nearly all in halides, and a like calculation of neutral oxygen vacancies was 0.8 eV off."}, "notes": ["Only the nearest neighbours are listed, so longer bonds may be left out.", "The remaining notes are on the crystal's structure and ground state.", "Without spin–orbit coupling, the gap in r²SCAN+rVV10 of a compound of Pb, Bi or Po can be far wider than the real one, as it is in PbTe and Bi₂Te₃.", "With spin–orbit coupling a gap in r²SCAN+rVV10 is usually too narrow, so it needn't be nearer the real one than the gap without."], "caution": "Some of these results are doubtful; see the notes after them.", "values": {"host_band_gap_eV": 2.29, "stable_charges": [1, 0], "further_charges_may_be_stable": true, "transition_levels": [{"charges": "+1/0", "above_valence_band_eV": null, "below_conduction_band_eV": null}], "formation_energy_with_fermi_level_at_valence_band_top_eV": {"+1": -0.92, "0": null}, "formation_energy_with_fermi_level_in_mid_gap_eV": 0.23, "growth_for_these_energies": {"favours_the_defect": "most", "chemical_potentials_from_elements_at_0_K_eV": {"Zr": -5.18, "Bi": -1.09}, "in_equilibrium_with": ["solid Bi₄(P₂S₆)₃ (structure by analogy)", "solid ZrS₃ from the Materials Project"]}, "unpaired_electrons": {"+1": 0, "0": 1}}, "structure": {"cell": {"a": 11.058, "b": 10.6, "c": 19.535}, "sites": [["Bi", "8e", 0, 0.25, 0.1059], ["Bi", "8e", 0, 0.25, 0.3624], ["P", "8c", 0.0366, 0, 0.25], ["P", "8d", 0.25, 0.2814, 0], ["S", "16f", 0.0707, 0.0046, 0.6646], ["S", "16f", 0.0958, 0.1108, 0.4964], ["S", "16f", 0.1409, 0.1584, 0.2578], ["S", "16f", 0.2404, 0.1738, 0.0864]], "relaxed_in": "r²SCAN+rVV10", "starting_structure": "a measured one from the Crystallography Open Database"}, "ground_state": {"method": "r²SCAN+rVV10", "program": "our DFT code", "energy_above_hull_meV_per_atom": 0, "magnetic_order": "none"}, "notes_on_the_results": {"notes": ["Charges from +1 to −1 were calculated, in a supercell of 48 atoms whose images lie 10.6 Å apart. There, at one mean-value k-point, away from Γ, VASP relaxed 13 defect structures with PBEsol, and then, with r²SCAN+rVV10, the best at each charge that the defect held. A relaxation stops, often at its first step in the second functional, once it is predicted to gain under 4 meV more in the first or 8 meV in the second, and that gain is counted. One that runs out of steps may have up to 50 meV left. The size correction (after Kumagai and Oba) uses a static permittivity taken as 25 to 96 by axis. In our DFT code's perturbation theory with r²SCAN a polar vibration is too near zero in frequency to fix the permittivity, and that vibration is taken as real and very soft. Of two sites it is on the one that is lowest at a charge of +1, by 0.25 eV in PBEsol. Its other charges were started only there, and on another site its levels may differ.", "Aligned by the mean electrostatic potential, HSE06's valence-band top lies 0.38 eV below r²SCAN+rVV10's, and its conduction-band bottom 0.13 eV above r²SCAN+rVV10's, whose gap is 1.78 eV with the supercell's settings. These values leave out spin–orbit coupling, which narrows the ground state's gap by 0.38 eV. Unless it is said below, a deep level stays put while those edges move, so its depth changes by that edge's shift.", "It isn't known whether the defect can turn negative.", "At a charge of +1, it has 8 S at 2.60 to 2.95 Å, where Bi had 6 S at 2.80 to 2.95 Å, and lies 0.3 Å off the site. At a charge of 0 the defect has the localised electron. 47% of its orbital is on one Bi, with 10% on one Zr and 6% on another Bi, up to 5.5 Å away. The first Bi's 7 bonds to S, of 2.73 to 3.14 Å, change by between −0.10 and +0.32 Å. The Bi moves 0.20 Å relative to those neighbours.", "The following capture's numbers are only for information, and aren't settled, since the energy of one of its two charges isn't. At a charge of 0 the defect can capture a hole from the valence-band top, which frees 2.01 eV. The atoms then move, by 3.9 amu^½ Å in mass-weighted distance, and give 0.39 eV to phonons, so the emission peaks at 1.61 eV. Of that relaxation, 0.19 eV is the correction for the cell's size, mostly for the ions' polarisation beyond it. The motion and its forces are only those within the cell. By the forces that set off that motion, the phonons' mean energy is 25 meV, and so the Huang–Rhys factor is 15. That makes the band 0.24 eV wide at half its height in the cold, and 0.35 eV at 300 K. The two states' parabolas cross 1.7 eV up, which is the classical barrier to capture without light. Any error in HSE06's gap passes into these energies.", "Where Zr has a partly filled d or f shell, its levels are less sure, since r²SCAN misplaces such a shell. At a charge of −1 the extra electrons spread widely from each of the search's usual starting structures that settled in PBEsol, whose conduction band lies too low. So four distorted starting structures were relaxed again at a k-point where that band lies 0.29 eV higher. The lowest structure that kept those electrons localised gave no such state back at the usual k-point, with its atoms held. A DX centre isn't ruled out.", "At a charge of 0 the electron is loosely trapped. In our tests such ones came out up to 1.1 eV deeper than in HSE06, so that charge's energy and levels aren't settled.", "These numbers aren't settled, and are only for information. With the Fermi level at the valence-band top, the formation energy came out at 1.09 eV at a charge of 0. A localised carrier's energy is from an orbital of the distorted cell without it, and moves with its band edge from r²SCAN to HSE06. Counted from the valence-band top, the runs put the level (+1/0) at 2.01 eV.", "With the Fermi level less than 0.92 eV above the valence-band top its energy is below zero, so it would form until it had pushed the Fermi level back.", "The remaining notes are on the crystal's structure and ground state.", "An estimate puts this formula's other structure higher. It rests on a stored DFT result in our DFT code's r²SCAN+D4, shifted by a fit to the scale of our DFT code's r²SCAN+rVV10. Only the shift depends on a structure that a learned potential relaxed.", "The ground state's band edges weren't searched for again with spin–orbit coupling, so its gap with that may be too wide."]}, "run_times": {"this_property": ["Our DFT code, r²SCAN single point (48 atoms, 12 k-points): 49 s on 4 vCPUs (AMD EPYC).", "Our DFT code, r²SCAN single point (48 atoms, 32 k-points): 18 s on 16 vCPUs (AMD EPYC).", "Our DFT code, r²SCAN single point with band energies, 4 runs (48 atoms): from 14 s (12 k-points, bands at 4 k-points) to 41 s (12 k-points, bands at 37 k-points) on 16 vCPUs (AMD EPYC), summing to 89 s.", "Our DFT code, HSE06 single point with band energies (48 atoms, 9 k-points, bands at 2 k-points): 4.8 min on 32 vCPUs (AMD EPYC).", "Our DFT code, r²SCAN DFPT Γ-point phonons, permittivity and Born charges with their ground state (48 atoms, 16 k-points, further k-points of its own for the field's response): 6.0 min on 16 vCPUs (AMD EPYC).", "Our DFT code, r²SCAN DFPT Γ-point phonons with their ground state (48 atoms, 72 k-points): 21 min on 16 vCPUs (AMD EPYC).", "pydefect, finite-size charge corrections, 19 runs: 2 to 3 s each on 4 vCPUs (AMD EPYC), summing to 42 s.", "Its runs, timed or not, include those on the perfect crystal, and any on an element, but not those behind its hull of competing phases."]}}